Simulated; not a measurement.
{"material": "amorphous Ni₆₅Hf₁₆N₁₀Co₉", "nominal_atomic_percent": {"Co": 9.0, "Hf": 16.0, "N": 10.0, "Ni": 65.0}, "how_its_cells_were_made": "The learned potential PET-OMat-S 1.0 cooled 6 melts of about 100 atoms (starting temperature 3300 to 3800 K) at 74 to 84 K/ps, with its pressure corrected to DFT's, to 45% of their starting temperature, and then to 300 K in a few ps. VASP, in r²SCAN at one k-point, with collinear spin from a ferromagnetic start, then relaxed each glass's atoms and volume at 0 K. Springs keep nitrogen atoms from pairing while a cell is hot, so a real melt might lose that nitrogen as gas. So fast a quench leaves more disorder than a real glass has, and the composition may really crystallise or unmix.", "cell": "Number 2 of 6. One cell's values scatter about the glass's.", "atoms_in_the_cell": {"Co": 9, "Hf": 16, "N": 11, "Ni": 66}, "structure": {"method": "A learned potential's quench, relaxed in r²SCAN by VASP.", "cubic_cell_side_angstrom": 10.625, "positions_angstrom": {"Co": [[2.93, 1.99, 10.03], [9.4, 9.34, 2.44], [9.13, 4.58, 4.35], [9.45, 2.22, 8.77], [8.39, 2.76, 2.55], [0.84, 8.07, 2.36], [4.16, 10.34, 2.78], [8.91, 7.27, 3.43], [3.88, 2.95, 7.49]], "Hf": [[3.89, 7.27, 9.37], [1.12, 8.37, 8.43], [6.99, 0.16, 2.85], [7.99, 9.53, 8.4], [7.27, 1.41, 10.46], [4.67, 10.34, 9.08], [6.65, 4.24, 1.19], [9.71, 4.59, 7.52], [2.28, 10.2, 0.8], [6.8, 6.55, 7.87], [7.14, 8.49, 5.24], [4.97, 2.63, 3.11], [2.02, 6.94, 5.75], [9.75, 7.57, 0.31], [7.24, 2.1, 7.36], [1.45, 1.92, 7.03]], "N": [[9.71, 2.83, 3.95], [6.86, 0.14, 5.03], [6.56, 0.52, 8.54], [0.53, 3.66, 6.42], [2.82, 9.08, 9.67], [7.62, 8.71, 3.19], [5.51, 8.39, 8.42], [8.34, 7.83, 7.06], [2.42, 6.72, 7.84], [6.59, 2.07, 1.76], [3.32, 1.27, 8.28]], "Ni": [[0.55, 1.82, 1.81], [0.2, 0.2, 5.41], [1.88, 9.52, 6.21], [8.89, 5.39, 1.94], [0.17, 6.16, 3.76], [5.26, 2.88, 9.67], [0.86, 3.53, 9.19], [3.15, 5.74, 0.81], [9.39, 0.66, 1.18], [3.58, 8.03, 1.93], [9.51, 3.07, 0.45], [7.62, 4.41, 6.12], [2.67, 0.5, 4.47], [1.27, 4.47, 4.95], [4.04, 5.65, 7.31], [4.33, 9.44, 5.05], [5.46, 9.5, 0.93], [8.5, 0.16, 5.96], [4.32, 7.16, 4.41], [0.11, 8.53, 4.51], [5.63, 8.45, 3.01], [10.09, 9.96, 9.92], [3.63, 4.93, 4.94], [2.78, 1.67, 2.28], [1.8, 7.7, 0.29], [9.57, 2.41, 5.85], [0.96, 2.17, 4.12], [5.86, 4.23, 7.8], [9.49, 7.02, 8.39], [9.76, 5.1, 10.1], [5.15, 1.01, 4.93], [3.16, 2.67, 5.1], [2.44, 6.32, 3.15], [5.41, 3.36, 5.67], [0.54, 1.43, 10.19], [9.96, 8.76, 6.64], [4.73, 1.17, 0.82], [5.37, 5.24, 9.87], [1.88, 0.06, 8.79], [3.18, 4.37, 9.37], [0.06, 3.94, 2.65], [1.6, 3.64, 0.71], [7.92, 9.64, 0.37], [1.23, 5.91, 9.36], [7.66, 6.1, 10.38], [6.73, 6.37, 3.35], [9.11, 6.56, 5.79], [9.45, 0.96, 3.65], [5.81, 5.81, 5.57], [0.84, 10.41, 3.07], [3.67, 0.45, 6.66], [1.93, 4.62, 7.3], [2.47, 8.8, 3.87], [10.22, 0.29, 7.74], [6.5, 8.06, 10.01], [5.41, 6.74, 1.12], [3.98, 3.56, 0.96], [4.64, 5.24, 2.79], [0.77, 5.82, 1.34], [7.46, 7.73, 1.55], [6.1, 10.34, 6.75], [2.51, 3.99, 2.92], [7.33, 2.06, 4.76], [4.93, 7.96, 6.69], [6.78, 4.24, 3.89], [7.67, 3.86, 9.37]]}}, "density": {"method": "The volume that VASP's r²SCAN gave after the learned potential's quench.", "known_error": "Against 31 measured amorphous metals it was 3% high on average, and its root-mean-square error in a change was 9%.", "g_per_cm3": 10.3}}